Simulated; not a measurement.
{"material": "amorphous Sc₀.₇Zr₀.₃O₁.₆₅ on 4H-SiC", "family": "amorphous insulators on GaN and silicon carbide", "design": {"channel": "4H-SiC", "host": "Sc", "guest": "Zr", "share": 0.3, "nitrogen": 0}, "what": "one periodic stack of amorphous Sc₀.₇Zr₀.₃O₁.₆₅ and 4H-SiC(0001), with two interfaces", "formula": "Sc26Zr11C120H24O73Si120", "method": "Quenched from the melt with the learned potential PET-MAD, and partly relaxed in r²SCAN with the channel's inner planes held. The barriers use this stack's line-up, HSE06 edges for the channel, and dielectric-dependent PBE0 edges for the vibrating glass. The channel is two mirrored halves, whose backs are capped with hydrogen and face each other across a gap.", "check_against_measurements": {"summary": "Barriers for holes were compared with 18 photoemission values from three groups, mostly of simple oxides on GaN. A change of insulator within one group's values was 0.63 eV off, against 1.03 eV for predicting no change, but among the metal oxides alone it was hardly better than predicting no change. Barriers for electrons failed the same check (1.6 eV off, no better than no change), and oxynitrides, the interface's own dipole and the other properties are unchecked.", "properties": {"barrier for holes": {"bar": "missed, with an error in a change of 0.63 eV, where 0.5 was allowed and predicting no change gives 1.03", "least_change_taken_as_resolved": "0.65 eV"}}, "failed": {"barrier for electrons": "an error in a change of 1.63 eV, against a bar of 0.50 and 1.60 for predicting no change"}}, "known_limit": "Against 12 measured cases on GaN and SiC, ten of this method's conduction edges were within about 0.8 eV, as often high as low. MgO's was about 3 eV too low, and that of an oxide of Al and Ti 1.5 eV too high. So a change in the barrier for electrons between insulators was no better than predicting none.", "caveats": ["By our own rule, a cell is partly crystallised if its cations' strongest Bragg peak is over half a perfect crystal's. Glassy ones have 0.15 to 0.4 of it, and some lie between.", "The hybrid's gaps of these glasses can miss those of real films by about 2 eV either way. Silica's is 9.9 eV against a measured 8.9 (Afanas'ev and Stesmans, 2000), and MgO's barriers on GaN are 2.3 eV for holes and 0.1 for electrons, against a measured 1.2 and 2.8 (Supardan and colleagues, 2019)."], "quench_ps": 13.8, "partly_crystallised": false, "strongest_bragg_peak_of_the_cations": 0.363, "barriers_ev": {"electrons": 0.439, "holes": 2.25}, "r2scan_gap_at_one_k_point_ev": 2.575, "largest_force_left_ev_angstrom": 0.051, "structure_from_learned_potential": {"lattice_angstrom": [[9.228, 5.328, 0.0], [-9.228, 5.328, 0.0], [0.0, 0.0, 43.778]], "sites_fractional": [["Si", 0.0041, 0.5036, 0.6259], ["Si", 0.1678, 0.8347, 0.6262], ["Si", 0.0025, 0.0058, 0.6244], ["Si", 0.1723, 0.3392, 0.6266], ["Si", 0.3398, 0.6743, 0.6273], ["Si", 0.3374, 0.1698, 0.6252], ["Si", 0.5027, 0.5047, 0.6281], ["Si", 0.6722, 0.8393, 0.6251], ["Si", 0.5029, 0.0058, 0.6251], ["Si", 0.6679, 0.3372, 0.626], ["Si", 0.8373, 0.6757, 0.6256], ["Si", 0.8375, 0.1724, 0.6266], ["C", 0.1711, 0.6699, 0.6119], ["C", 0.3346, 0.002, 0.6115], ["C", 0.1711, 0.1719, 0.6117], ["C", 0.3381, 0.5061, 0.6128], ["C", 0.5042, 0.839, 0.6119], ["C", 0.5023, 0.3385, 0.6119], ["C", 0.6678, 0.6697, 0.6119], ["C", 0.8361, 0.0054, 0.611], ["C", 0.6699, 0.1719, 0.6118], ["C", 0.8358, 0.5051, 0.6127], ["C", 0.0034, 0.8385, 0.6112], ["C", 0.0046, 0.3373, 0.6117], ["Si", 0.1676, 0.6669, 0.5687], ["Si", 0.3333, 0.0, 0.5684], ["Si", 0.1674, 0.1678, 0.5685], ["Si", 0.3341, 0.5011, 0.5691], ["Si", 0.5004, 0.834, 0.5686], ["Si", 0.5003, 0.3346, 0.5687], ["Si", 0.6663, 0.6667, 0.5686], ["Si", 0.8336, 0.001, 0.5682], ["Si", 0.6673, 0.1676, 0.5685], ["Si", 0.8336, 0.5008, 0.5688], ["Si", 0.0005, 0.8339, 0.5683], ["Si", 0.0009, 0.334, 0.5687], ["C", 0.1667, 0.5, 0.5542], ["C", 0.3333, 0.8333, 0.5542], ["C", 0.1667, 1.0, 0.5542], ["C", 0.3333, 0.3333, 0.5542], ["C", 0.5, 0.6667, 0.5542], ["C", 0.5, 0.1667, 0.5542], ["C", 0.6667, 0.5, 0.5542], ["C", 0.8333, 0.8333, 0.5542], ["C", 0.6667, 1.0, 0.5542], ["C", 0.8333, 0.3333, 0.5542], ["C", 0.0, 0.6667, 0.5542], ["C", 0.0, 0.1667, 0.5542], ["Si", 0.1667, 0.5, 0.511], ["Si", 0.3333, 0.8333, 0.511], ["Si", 0.1667, 1.0, 0.511], ["Si", 0.3333, 0.3333, 0.511], ["Si", 0.5, 0.6667, 0.511], ["Si", 0.5, 0.1667, 0.511], ["Si", 0.6667, 0.5, 0.511], ["Si", 0.8333, 0.8333, 0.511], ["Si", 0.6667, 1.0, 0.511], ["Si", 0.8333, 0.3333, 0.511], ["Si", 0.0, 0.6667, 0.511], ["Si", 0.0, 0.1667, 0.511], ["C", 0.1667, 0.6667, 0.4965], ["C", 0.3333, 0.0, 0.4965], ["C", 0.1667, 0.1667, 0.4965], ["C", 0.3333, 0.5, 0.4965], ["C", 0.5, 0.8333, 0.4965], ["C", 0.5, 0.3333, 0.4965], ["C", 0.6667, 0.6667, 0.4965], ["C", 0.8333, 0.0, 0.4965], ["C", 0.6667, 0.1667, 0.4965], ["C", 0.8333, 0.5, 0.4965], ["C", 0.0, 0.8333, 0.4965], ["C", 0.0, 0.3333, 0.4965], ["Si", 0.1667, 0.6667, 0.4534], ["Si", 0.3333, 0.0, 0.4534], ["Si", 0.1667, 0.1667, 0.4534], ["Si", 0.3333, 0.5, 0.4534], ["Si", 0.5, 0.8333, 0.4534], ["Si", 0.5, 0.3333, 0.4534], ["Si", 0.6667, 0.6667, 0.4534], ["Si", 0.8333, 0.0, 0.4534], ["Si", 0.6667, 0.1667, 0.4534], ["Si", 0.8333, 0.5, 0.4534], ["Si", 0.0, 0.8333, 0.4534], ["Si", 0.0, 0.3333, 0.4534], ["C", 1.0, 0.5, 0.4392], ["C", 0.1667, 0.8333, 0.4392], ["C", 0.0, 0.0, 0.4392], ["C", 0.1667, 0.3333, 0.4392], ["C", 0.3333, 0.6667, 0.4392], ["C", 0.3333, 0.1667, 0.4392], ["C", 0.5, 0.5, 0.4392], ["C", 0.6667, 0.8333, 0.4392], ["C", 0.5, 1.0, 0.4392], ["C", 0.6667, 0.3333, 0.4392], ["C", 0.8333, 0.6667, 0.4392], ["C", 0.8333, 0.1667, 0.4392], ["Si", 1.0, 0.5, 0.3959], ["Si", 0.1667, 0.8333, 0.3959], ["Si", 0.0, 0.0, 0.3959], ["Si", 0.1667, 0.3333, 0.3959], ["Si", 0.3333, 0.6667, 0.3959], ["Si", 0.3333, 0.1667, 0.3959], ["Si", 0.5, 0.5, 0.3959], ["Si", 0.6667, 0.8333, 0.3959], ["Si", 0.5, 1.0, 0.3959], ["Si", 0.6667, 0.3333, 0.3959], ["Si", 0.8333, 0.6667, 0.3959], ["Si", 0.8333, 0.1667, 0.3959], ["C", 0.1667, 0.6667, 0.3815], ["C", 0.3333, 0.0, 0.3815], ["C", 0.1667, 0.1667, 0.3815], ["C", 0.3333, 0.5, 0.3815], ["C", 0.5, 0.8333, 0.3815], ["C", 0.5, 0.3333, 0.3815], ["C", 0.6667, 0.6667, 0.3815], ["C", 0.8333, 0.0, 0.3815], ["C", 0.6667, 0.1667, 0.3815], ["C", 0.8333, 0.5, 0.3815], ["C", 0.0, 0.8333, 0.3815], ["C", 0.0, 0.3333, 0.3815], ["H", 0.1667, 0.6667, 0.3571], ["H", 0.3333, 0.0, 0.3571], ["H", 0.1667, 0.1667, 0.3571], ["H", 0.3333, 0.5, 0.3571], ["H", 0.5, 0.8333, 0.3571], ["H", 0.5, 0.3333, 0.3571], ["H", 0.6667, 0.6667, 0.3571], ["H", 0.8333, 0.0, 0.3571], ["H", 0.6667, 0.1667, 0.3571], ["H", 0.8333, 0.5, 0.3571], ["H", 0.0, 0.8333, 0.3571], ["H", 0.0, 0.3333, 0.3571], ["Si", 0.9985, 0.5002, 0.999], ["Si", 0.1641, 0.8319, 0.0008], ["Si", 0.9971, 0.0015, 0.9983], ["Si", 0.1671, 0.3364, 0.9998], ["Si", 0.3351, 0.6711, 0.0004], ["Si", 0.3299, 0.1663, 0.9988], ["Si", 0.4981, 0.5007, 0.9995], ["Si", 0.6652, 0.8377, 0.9993], ["Si", 0.495, 0.0028, 0.0004], ["Si", 0.6658, 0.3355, 0.9993], ["Si", 0.828, 0.6693, 0.9987], ["Si", 0.8314, 0.1669, 0.9996], ["C", 0.1646, 0.6656, 0.0143], ["C", 0.3292, 0.0009, 0.0149], ["C", 0.1641, 0.1674, 0.0132], ["C", 0.3329, 0.5018, 0.0142], ["C", 0.5002, 0.838, 0.0143], ["C", 0.4979, 0.3329, 0.0135], ["C", 0.6636, 0.6693, 0.0139], ["C", 0.8328, 0.0015, 0.0139], ["C", 0.6652, 0.1688, 0.0138], ["C", 0.8326, 0.5033, 0.0131], ["C", 0.9965, 0.8344, 0.013], ["C", 0.9987, 0.3342, 0.0139], ["Si", 0.1661, 0.6661, 0.0574], ["Si", 0.3327, 0.0004, 0.0576], ["Si", 0.166, 0.1666, 0.057], ["Si", 0.3333, 0.5002, 0.0574], ["Si", 0.5003, 0.8342, 0.0575], ["Si", 0.4996, 0.3329, 0.057], ["Si", 0.6661, 0.6672, 0.0572], ["Si", 0.8335, 0.0002, 0.0572], ["Si", 0.6665, 0.1672, 0.0573], ["Si", 0.8333, 0.5008, 0.057], ["Si", 0.999, 0.8336, 0.057], ["Si", 0.9999, 0.3335, 0.0572], ["C", 0.1667, 0.5, 0.0718], ["C", 0.3333, 0.8333, 0.0718], ["C", 0.1667, 1.0, 0.0718], ["C", 0.3333, 0.3333, 0.0718], ["C", 0.5, 0.6667, 0.0718], ["C", 0.5, 0.1667, 0.0718], ["C", 0.6667, 0.5, 0.0718], ["C", 0.8333, 0.8333, 0.0718], ["C", 0.6667, 1.0, 0.0718], ["C", 0.8333, 0.3333, 0.0718], ["C", 0.0, 0.6667, 0.0718], ["C", 0.0, 0.1667, 0.0718], ["Si", 0.1667, 0.5, 0.115], ["Si", 0.3333, 0.8333, 0.115], ["Si", 0.1667, 1.0, 0.115], ["Si", 0.3333, 0.3333, 0.115], ["Si", 0.5, 0.6667, 0.115], ["Si", 0.5, 0.1667, 0.115], ["Si", 0.6667, 0.5, 0.115], ["Si", 0.8333, 0.8333, 0.115], ["Si", 0.6667, 1.0, 0.115], ["Si", 0.8333, 0.3333, 0.115], ["Si", 0.0, 0.6667, 0.115], ["Si", 0.0, 0.1667, 0.115], ["C", 0.1667, 0.6667, 0.1294], ["C", 0.3333, 0.0, 0.1294], ["C", 0.1667, 0.1667, 0.1294], ["C", 0.3333, 0.5, 0.1294], ["C", 0.5, 0.8333, 0.1294], ["C", 0.5, 0.3333, 0.1294], ["C", 0.6667, 0.6667, 0.1294], ["C", 0.8333, 0.0, 0.1294], ["C", 0.6667, 0.1667, 0.1294], ["C", 0.8333, 0.5, 0.1294], ["C", 0.0, 0.8333, 0.1294], ["C", 0.0, 0.3333, 0.1294], ["Si", 0.1667, 0.6667, 0.1726], ["Si", 0.3333, 0.0, 0.1726], ["Si", 0.1667, 0.1667, 0.1726], ["Si", 0.3333, 0.5, 0.1726], ["Si", 0.5, 0.8333, 0.1726], ["Si", 0.5, 0.3333, 0.1726], ["Si", 0.6667, 0.6667, 0.1726], ["Si", 0.8333, 0.0, 0.1726], ["Si", 0.6667, 0.1667, 0.1726], ["Si", 0.8333, 0.5, 0.1726], ["Si", 0.0, 0.8333, 0.1726], ["Si", 0.0, 0.3333, 0.1726], ["C", 1.0, 0.5, 0.1868], ["C", 0.1667, 0.8333, 0.1868], ["C", 0.0, 0.0, 0.1868], ["C", 0.1667, 0.3333, 0.1868], ["C", 0.3333, 0.6667, 0.1868], ["C", 0.3333, 0.1667, 0.1868], ["C", 0.5, 0.5, 0.1868], ["C", 0.6667, 0.8333, 0.1868], ["C", 0.5, 1.0, 0.1868], ["C", 0.6667, 0.3333, 0.1868], ["C", 0.8333, 0.6667, 0.1868], ["C", 0.8333, 0.1667, 0.1868], ["Si", 1.0, 0.5, 0.2301], ["Si", 0.1667, 0.8333, 0.2301], ["Si", 0.0, 0.0, 0.2301], ["Si", 0.1667, 0.3333, 0.2301], ["Si", 0.3333, 0.6667, 0.2301], ["Si", 0.3333, 0.1667, 0.2301], ["Si", 0.5, 0.5, 0.2301], ["Si", 0.6667, 0.8333, 0.2301], ["Si", 0.5, 1.0, 0.2301], ["Si", 0.6667, 0.3333, 0.2301], ["Si", 0.8333, 0.6667, 0.2301], ["Si", 0.8333, 0.1667, 0.2301], ["C", 0.1667, 0.6667, 0.2445], ["C", 0.3333, 0.0, 0.2445], ["C", 0.1667, 0.1667, 0.2445], ["C", 0.3333, 0.5, 0.2445], ["C", 0.5, 0.8333, 0.2445], ["C", 0.5, 0.3333, 0.2445], ["C", 0.6667, 0.6667, 0.2445], ["C", 0.8333, 0.0, 0.2445], ["C", 0.6667, 0.1667, 0.2445], ["C", 0.8333, 0.5, 0.2445], ["C", 0.0, 0.8333, 0.2445], ["C", 0.0, 0.3333, 0.2445], ["H", 0.1667, 0.6667, 0.2689], ["H", 0.3333, 0.0, 0.2689], ["H", 0.1667, 0.1667, 0.2689], ["H", 0.3333, 0.5, 0.2689], ["H", 0.5, 0.8333, 0.2689], ["H", 0.5, 0.3333, 0.2689], ["H", 0.6667, 0.6667, 0.2689], ["H", 0.8333, 0.0, 0.2689], ["H", 0.6667, 0.1667, 0.2689], ["H", 0.8333, 0.5, 0.2689], ["H", 0.0, 0.8333, 0.2689], ["H", 0.0, 0.3333, 0.2689], ["Zr", 0.6534, 0.5007, 0.9333], ["Zr", 0.9478, 0.9857, 0.8025], ["O", 0.6545, 0.3358, 0.6639], ["O", 0.8355, 0.6916, 0.6633], ["Sc", 0.0775, 0.175, 0.9296], ["O", 0.5078, 0.5079, 0.6663], ["O", 0.3375, 0.1461, 0.721], ["O", 0.2757, 0.4296, 0.8529], ["Sc", 0.8319, 0.3149, 0.9334], ["Sc", 0.3482, 0.5428, 0.6983], ["Zr", 0.8149, 0.1095, 0.869], ["O", 0.7508, 0.4155, 0.9047], ["Zr", 0.1082, 0.6759, 0.6976], ["Sc", 0.112, 0.4567, 0.8724], ["Sc", 0.5757, 0.6633, 0.755], ["O", 0.0287, 0.3292, 0.9102], ["O", 0.1448, 0.6005, 0.8311], ["O", 0.2914, 0.6101, 0.8984], ["Zr", 0.849, 0.8663, 0.696], ["O", 0.9727, 0.5804, 0.7821], ["O", 0.0347, 0.8781, 0.783], ["O", 0.6711, 0.852, 0.9616], ["O", 0.4458, 0.2281, 0.845], ["O", 0.1218, 0.0908, 0.8331], ["Sc", 0.1704, 0.1419, 0.6909], ["O", 0.9241, 0.7561, 0.8407], ["O", 0.498, 0.2035, 0.7885], ["O", 0.7855, 0.6791, 0.903], ["O", 0.1418, 0.878, 0.9016], ["O", 0.1672, 0.8294, 0.9635], ["O", 0.6784, 0.3483, 0.9612], ["O", 0.5567, 0.6234, 0.8353], ["Sc", 0.4934, 0.6632, 0.8795], ["O", 0.008, 0.5025, 0.6633], ["O", 0.167, 0.4328, 0.7895], ["O", 0.7652, 0.9768, 0.7177], ["O", 0.5051, 0.0144, 0.663], ["O", 0.5054, 0.4955, 0.9623], ["O", 0.2227, 0.1648, 0.8992], ["Sc", 0.166, 0.2986, 0.7589], ["Zr", 0.8116, 0.4594, 0.753], ["Sc", 0.416, 0.8598, 0.7568], ["Sc", 0.4587, 0.3102, 0.7564], ["O", 0.7913, 0.2962, 0.7847], ["O", 0.0426, 0.9492, 0.7162], ["O", 0.9456, 0.1361, 0.7746], ["Zr", 0.3604, 0.3162, 0.871], ["O", 0.0485, 0.5999, 0.8857], ["O", 0.852, 0.3092, 0.7271], ["O", 0.3592, 0.6897, 0.665], ["Zr", 0.8622, 0.5814, 0.8749], ["O", 0.8442, 0.1818, 0.6635], ["O", 0.7556, 0.4642, 0.8365], ["Sc", 0.6937, 0.5243, 0.6902], ["O", 0.9996, 0.4896, 0.9609], ["O", 0.408, 0.9269, 0.9068], ["O", 0.9407, 0.3013, 0.8471], ["Sc", 0.3045, 0.0853, 0.8128], ["O", 0.0899, 0.2375, 0.7172], ["Sc", 0.3293, 0.585, 0.8182], ["Sc", 0.9944, 0.3303, 0.6918], ["O", 0.9897, 0.0021, 0.9599], ["O", 0.5543, 0.0435, 0.7227], ["O", 0.6541, 0.5125, 0.7732], ["O", 0.6488, 0.0792, 0.841], ["O", 0.2419, 0.1711, 0.7741], ["O", 0.3888, 0.4531, 0.7411], ["Sc", 0.9914, 0.421, 0.8064], ["O", 0.6846, 0.849, 0.6627], ["O", 0.2879, 0.907, 0.7844], ["O", 0.1805, 0.3397, 0.6645], ["O", 0.4282, 0.7691, 0.8479], ["O", 0.6387, 0.8338, 0.9022], ["Sc", 0.0687, 0.9594, 0.8705], ["O", 0.2212, 0.9076, 0.8435], ["O", 0.9339, 0.0194, 0.8982], ["O", 0.8266, 0.1655, 0.9622], ["Sc", 0.2649, 0.7918, 0.8757], ["O", 0.0013, 0.0097, 0.6619], ["Zr", 0.7682, 0.1197, 0.751], ["O", 0.6103, 0.9898, 0.7791], ["Sc", 0.5649, 0.8961, 0.692], ["O", 0.4707, 0.7367, 0.7231], ["O", 0.4455, 0.7143, 0.784], ["O", 0.3428, 0.1657, 0.6629], ["Sc", 0.6056, 0.8771, 0.8177], ["O", 0.5015, 0.4728, 0.8976], ["Sc", 0.8136, 0.8483, 0.9298], ["Zr", 0.2894, 0.9815, 0.9349], ["O", 0.1717, 0.3432, 0.9617], ["O", 0.81, 0.6717, 0.9608], ["Sc", 0.1865, 0.964, 0.7485], ["O", 0.6143, 0.3539, 0.7225], ["O", 0.2445, 0.8291, 0.7268], ["O", 0.9055, 0.5904, 0.7159], ["O", 0.3188, 0.1536, 0.9612], ["Sc", 0.723, 0.6291, 0.8149], ["Sc", 0.1016, 0.761, 0.8099], ["Sc", 0.6378, 0.2478, 0.8224], ["O", 0.721, 0.1328, 0.9065], ["Sc", 0.586, 0.9528, 0.9305], ["O", 0.8117, 0.962, 0.8379], ["Sc", 0.1873, 0.5239, 0.9391], ["Zr", 0.5044, 0.1678, 0.6944], ["O", 0.3391, 0.6741, 0.9633], ["O", 0.4809, 0.0051, 0.963], ["O", 0.1623, 0.5267, 0.7115], ["O", 0.701, 0.6821, 0.7172], ["O", 0.7392, 0.8032, 0.7882], ["O", 0.1589, 0.8209, 0.6631]]}, "structure_after_r2scan": {"lattice_angstrom": [[9.228, 5.328, 0.0], [-9.228, 5.328, 0.0], [0.0, 0.0, 43.778]], "sites_fractional": [["Si", 0.0019, 0.4983, 0.6259], ["Si", 0.1659, 0.8298, 0.6266], ["Si", 0.0003, 0.0006, 0.6248], ["Si", 0.1707, 0.335, 0.6269], ["Si", 0.3382, 0.6696, 0.6275], ["Si", 0.3359, 0.1653, 0.6254], ["Si", 0.5013, 0.5, 0.6281], ["Si", 0.6707, 0.8347, 0.6252], ["Si", 0.5015, 0.0008, 0.6251], ["Si", 0.6657, 0.3315, 0.626], ["Si", 0.8353, 0.6703, 0.6258], ["Si", 0.8357, 0.1675, 0.6266], ["C", 0.1694, 0.6657, 0.6122], ["C", 0.3331, 0.9978, 0.6118], ["C", 0.1693, 0.1676, 0.6122], ["C", 0.3366, 0.502, 0.613], ["C", 0.5029, 0.8347, 0.612], ["C", 0.5007, 0.3341, 0.612], ["C", 0.6668, 0.6658, 0.612], ["C", 0.8348, 0.0012, 0.6111], ["C", 0.6684, 0.1674, 0.6118], ["C", 0.8341, 0.5005, 0.6128], ["C", 0.0018, 0.8341, 0.6115], ["C", 0.003, 0.3331, 0.6118], ["Si", 0.1675, 0.6663, 0.5689], ["Si", 0.3329, 0.9992, 0.5685], ["Si", 0.1671, 0.167, 0.5686], ["Si", 0.3339, 0.5004, 0.5692], ["Si", 0.5002, 0.8333, 0.5686], ["Si", 0.5, 0.3338, 0.5687], ["Si", 0.6662, 0.666, 0.5687], ["Si", 0.8334, 0.0003, 0.5683], ["Si", 0.6671, 0.1669, 0.5686], ["Si", 0.8332, 0.5, 0.5689], ["Si", 0.0002, 0.8332, 0.5685], ["Si", 0.0008, 0.3332, 0.5687], ["C", 0.1667, 0.5, 0.5542], ["C", 0.3333, 0.8333, 0.5542], ["C", 0.1667, 1.0, 0.5542], ["C", 0.3333, 0.3333, 0.5542], ["C", 0.5, 0.6667, 0.5542], ["C", 0.5, 0.1667, 0.5542], ["C", 0.6667, 0.5, 0.5542], ["C", 0.8333, 0.8333, 0.5542], ["C", 0.6667, 1.0, 0.5542], ["C", 0.8333, 0.3333, 0.5542], ["C", 0.0, 0.6667, 0.5542], ["C", 0.0, 0.1667, 0.5542], ["Si", 0.1667, 0.5, 0.511], ["Si", 0.3333, 0.8333, 0.511], ["Si", 0.1667, 1.0, 0.511], ["Si", 0.3333, 0.3333, 0.511], ["Si", 0.5, 0.6667, 0.511], ["Si", 0.5, 0.1667, 0.511], ["Si", 0.6667, 0.5, 0.511], ["Si", 0.8333, 0.8333, 0.511], ["Si", 0.6667, 1.0, 0.511], ["Si", 0.8333, 0.3333, 0.511], ["Si", 0.0, 0.6667, 0.511], ["Si", 0.0, 0.1667, 0.511], ["C", 0.1667, 0.6667, 0.4965], ["C", 0.3333, 0.0, 0.4965], ["C", 0.1667, 0.1667, 0.4965], ["C", 0.3333, 0.5, 0.4965], ["C", 0.5, 0.8333, 0.4965], ["C", 0.5, 0.3333, 0.4965], ["C", 0.6667, 0.6667, 0.4965], ["C", 0.8333, 0.0, 0.4965], ["C", 0.6667, 0.1667, 0.4965], ["C", 0.8333, 0.5, 0.4965], ["C", 0.0, 0.8333, 0.4965], ["C", 0.0, 0.3333, 0.4965], ["Si", 0.1667, 0.6667, 0.4534], ["Si", 0.3333, 0.0, 0.4534], ["Si", 0.1667, 0.1667, 0.4534], ["Si", 0.3333, 0.5, 0.4534], ["Si", 0.5, 0.8333, 0.4534], ["Si", 0.5, 0.3333, 0.4534], ["Si", 0.6667, 0.6667, 0.4534], ["Si", 0.8333, 0.0, 0.4534], ["Si", 0.6667, 0.1667, 0.4534], ["Si", 0.8333, 0.5, 0.4534], ["Si", 0.0, 0.8333, 0.4534], ["Si", 0.0, 0.3333, 0.4534], ["C", 1.0, 0.5, 0.4392], ["C", 0.1667, 0.8333, 0.4392], ["C", 0.0, 0.0, 0.4392], ["C", 0.1667, 0.3333, 0.4392], ["C", 0.3333, 0.6667, 0.4392], ["C", 0.3333, 0.1667, 0.4392], ["C", 0.5, 0.5, 0.4392], ["C", 0.6667, 0.8333, 0.4392], ["C", 0.5, 1.0, 0.4392], ["C", 0.6667, 0.3333, 0.4392], ["C", 0.8333, 0.6667, 0.4392], ["C", 0.8333, 0.1667, 0.4392], ["Si", 1.0, 0.5, 0.3959], ["Si", 0.1667, 0.8333, 0.3959], ["Si", 0.0, 0.0, 0.3959], ["Si", 0.1667, 0.3333, 0.3959], ["Si", 0.3333, 0.6667, 0.3959], ["Si", 0.3333, 0.1667, 0.3959], ["Si", 0.5, 0.5, 0.3959], ["Si", 0.6667, 0.8333, 0.3959], ["Si", 0.5, 1.0, 0.3959], ["Si", 0.6667, 0.3333, 0.3959], ["Si", 0.8333, 0.6667, 0.3959], ["Si", 0.8333, 0.1667, 0.3959], ["C", 0.1667, 0.6667, 0.3815], ["C", 0.3333, 0.0, 0.3815], ["C", 0.1667, 0.1667, 0.3815], ["C", 0.3333, 0.5, 0.3815], ["C", 0.5, 0.8333, 0.3815], ["C", 0.5, 0.3333, 0.3815], ["C", 0.6667, 0.6667, 0.3815], ["C", 0.8333, 0.0, 0.3815], ["C", 0.6667, 0.1667, 0.3815], ["C", 0.8333, 0.5, 0.3815], ["C", 0.0, 0.8333, 0.3815], ["C", 0.0, 0.3333, 0.3815], ["H", 0.1667, 0.6667, 0.3571], ["H", 0.3333, 0.0, 0.3571], ["H", 0.1667, 0.1667, 0.3571], ["H", 0.3333, 0.5, 0.3571], ["H", 0.5, 0.8333, 0.3571], ["H", 0.5, 0.3333, 0.3571], ["H", 0.6667, 0.6667, 0.3571], ["H", 0.8333, 0.0, 0.3571], ["H", 0.6667, 0.1667, 0.3571], ["H", 0.8333, 0.5, 0.3571], ["H", 0.0, 0.8333, 0.3571], ["H", 0.0, 0.3333, 0.3571], ["Si", 0.9978, 0.4975, 0.9993], ["Si", 0.164, 0.8306, 0.0007], ["Si", 0.996, 0.9981, 0.9989], ["Si", 0.1665, 0.3333, 0.0002], ["Si", 0.3343, 0.6686, 0.0002], ["Si", 0.3293, 0.1634, 0.9991], ["Si", 0.498, 0.4985, 0.9997], ["Si", 0.6647, 0.8352, 0.9997], ["Si", 0.4945, 0.0008, 0.0001], ["Si", 0.6656, 0.3328, 0.9999], ["Si", 0.8276, 0.6665, 0.9991], ["Si", 0.8324, 0.165, 0.0004], ["C", 0.1644, 0.6642, 0.0141], ["C", 0.3293, 0.9988, 0.0149], ["C", 0.1636, 0.1649, 0.0134], ["C", 0.3328, 0.4999, 0.0141], ["C", 0.4993, 0.8357, 0.0141], ["C", 0.4975, 0.3307, 0.0136], ["C", 0.6633, 0.6672, 0.0141], ["C", 0.8322, 0.9989, 0.0144], ["C", 0.6649, 0.1663, 0.0139], ["C", 0.8323, 0.5012, 0.0133], ["C", 0.9963, 0.8319, 0.0132], ["C", 0.9992, 0.3327, 0.0144], ["Si", 0.166, 0.6658, 0.0573], ["Si", 0.3328, 0.9999, 0.0576], ["Si", 0.1658, 0.166, 0.0571], ["Si", 0.3333, 0.4999, 0.0573], ["Si", 0.5, 0.8338, 0.0573], ["Si", 0.4994, 0.3324, 0.0571], ["Si", 0.666, 0.6669, 0.0572], ["Si", 0.8333, 0.9997, 0.0574], ["Si", 0.6661, 0.1665, 0.0573], ["Si", 0.8334, 0.5005, 0.057], ["Si", 0.9989, 0.833, 0.057], ["Si", 0.0, 0.3333, 0.0574], ["C", 0.1667, 0.5, 0.0718], ["C", 0.3333, 0.8333, 0.0718], ["C", 0.1667, 1.0, 0.0718], ["C", 0.3333, 0.3333, 0.0718], ["C", 0.5, 0.6667, 0.0718], ["C", 0.5, 0.1667, 0.0718], ["C", 0.6667, 0.5, 0.0718], ["C", 0.8333, 0.8333, 0.0718], ["C", 0.6667, 1.0, 0.0718], ["C", 0.8333, 0.3333, 0.0718], ["C", 0.0, 0.6667, 0.0718], ["C", 0.0, 0.1667, 0.0718], ["Si", 0.1667, 0.5, 0.115], ["Si", 0.3333, 0.8333, 0.115], ["Si", 0.1667, 1.0, 0.115], ["Si", 0.3333, 0.3333, 0.115], ["Si", 0.5, 0.6667, 0.115], ["Si", 0.5, 0.1667, 0.115], ["Si", 0.6667, 0.5, 0.115], ["Si", 0.8333, 0.8333, 0.115], ["Si", 0.6667, 1.0, 0.115], ["Si", 0.8333, 0.3333, 0.115], ["Si", 0.0, 0.6667, 0.115], ["Si", 0.0, 0.1667, 0.115], ["C", 0.1667, 0.6667, 0.1294], ["C", 0.3333, 0.0, 0.1294], ["C", 0.1667, 0.1667, 0.1294], ["C", 0.3333, 0.5, 0.1294], ["C", 0.5, 0.8333, 0.1294], ["C", 0.5, 0.3333, 0.1294], ["C", 0.6667, 0.6667, 0.1294], ["C", 0.8333, 0.0, 0.1294], ["C", 0.6667, 0.1667, 0.1294], ["C", 0.8333, 0.5, 0.1294], ["C", 0.0, 0.8333, 0.1294], ["C", 0.0, 0.3333, 0.1294], ["Si", 0.1667, 0.6667, 0.1726], ["Si", 0.3333, 0.0, 0.1726], ["Si", 0.1667, 0.1667, 0.1726], ["Si", 0.3333, 0.5, 0.1726], ["Si", 0.5, 0.8333, 0.1726], ["Si", 0.5, 0.3333, 0.1726], ["Si", 0.6667, 0.6667, 0.1726], ["Si", 0.8333, 0.0, 0.1726], ["Si", 0.6667, 0.1667, 0.1726], ["Si", 0.8333, 0.5, 0.1726], ["Si", 0.0, 0.8333, 0.1726], ["Si", 0.0, 0.3333, 0.1726], ["C", 1.0, 0.5, 0.1868], ["C", 0.1667, 0.8333, 0.1868], ["C", 0.0, 0.0, 0.1868], ["C", 0.1667, 0.3333, 0.1868], ["C", 0.3333, 0.6667, 0.1868], ["C", 0.3333, 0.1667, 0.1868], ["C", 0.5, 0.5, 0.1868], ["C", 0.6667, 0.8333, 0.1868], ["C", 0.5, 1.0, 0.1868], ["C", 0.6667, 0.3333, 0.1868], ["C", 0.8333, 0.6667, 0.1868], ["C", 0.8333, 0.1667, 0.1868], ["Si", 1.0, 0.5, 0.2301], ["Si", 0.1667, 0.8333, 0.2301], ["Si", 0.0, 0.0, 0.2301], ["Si", 0.1667, 0.3333, 0.2301], ["Si", 0.3333, 0.6667, 0.2301], ["Si", 0.3333, 0.1667, 0.2301], ["Si", 0.5, 0.5, 0.2301], ["Si", 0.6667, 0.8333, 0.2301], ["Si", 0.5, 1.0, 0.2301], ["Si", 0.6667, 0.3333, 0.2301], ["Si", 0.8333, 0.6667, 0.2301], ["Si", 0.8333, 0.1667, 0.2301], ["C", 0.1667, 0.6667, 0.2445], ["C", 0.3333, 0.0, 0.2445], ["C", 0.1667, 0.1667, 0.2445], ["C", 0.3333, 0.5, 0.2445], ["C", 0.5, 0.8333, 0.2445], ["C", 0.5, 0.3333, 0.2445], ["C", 0.6667, 0.6667, 0.2445], ["C", 0.8333, 0.0, 0.2445], ["C", 0.6667, 0.1667, 0.2445], ["C", 0.8333, 0.5, 0.2445], ["C", 0.0, 0.8333, 0.2445], ["C", 0.0, 0.3333, 0.2445], ["H", 0.1667, 0.6667, 0.2689], ["H", 0.3333, 0.0, 0.2689], ["H", 0.1667, 0.1667, 0.2689], ["H", 0.3333, 0.5, 0.2689], ["H", 0.5, 0.8333, 0.2689], ["H", 0.5, 0.3333, 0.2689], ["H", 0.6667, 0.6667, 0.2689], ["H", 0.8333, 0.0, 0.2689], ["H", 0.6667, 0.1667, 0.2689], ["H", 0.8333, 0.5, 0.2689], ["H", 0.0, 0.8333, 0.2689], ["H", 0.0, 0.3333, 0.2689], ["Zr", 0.6514, 0.4914, 0.9341], ["Zr", 0.9338, 0.9616, 0.8024], ["O", 0.651, 0.3257, 0.664], ["O", 0.8316, 0.68, 0.6637], ["Sc", 0.0739, 0.1657, 0.9308], ["O", 0.5054, 0.5, 0.6663], ["O", 0.3308, 0.1261, 0.7213], ["O", 0.2673, 0.4079, 0.8544], ["Sc", 0.8274, 0.3017, 0.9341], ["Sc", 0.3398, 0.5258, 0.6976], ["Zr", 0.8006, 0.0851, 0.8699], ["O", 0.7429, 0.3993, 0.9053], ["Zr", 0.1008, 0.6623, 0.697], ["Sc", 0.1023, 0.4367, 0.8728], ["Sc", 0.5665, 0.6422, 0.7547], ["O", 0.0248, 0.3183, 0.9114], ["O", 0.1342, 0.5752, 0.8313], ["O", 0.284, 0.5949, 0.8984], ["Zr", 0.8418, 0.8527, 0.6957], ["O", 0.961, 0.5561, 0.7831], ["O", 0.0274, 0.8586, 0.7836], ["O", 0.6688, 0.8467, 0.9619], ["O", 0.4323, 0.2005, 0.846], ["O", 0.1073, 0.0657, 0.8332], ["Sc", 0.1653, 0.1244, 0.6913], ["O", 0.912, 0.7332, 0.8407], ["O", 0.4848, 0.1809, 0.7892], ["O", 0.7832, 0.667, 0.9031], ["O", 0.13, 0.8613, 0.9016], ["O", 0.1659, 0.8295, 0.9634], ["O", 0.6778, 0.3428, 0.9619], ["O", 0.5445, 0.5998, 0.8352], ["Sc", 0.4842, 0.6428, 0.8797], ["O", 0.0036, 0.4928, 0.6633], ["O", 0.1566, 0.4063, 0.7907], ["O", 0.755, 0.9578, 0.7182], ["O", 0.5027, 0.0045, 0.6631], ["O", 0.5063, 0.493, 0.9625], ["O", 0.2229, 0.1494, 0.9022], ["Sc", 0.1558, 0.2765, 0.7589], ["Zr", 0.8037, 0.4393, 0.7529], ["Sc", 0.4063, 0.8377, 0.7571], ["Sc", 0.4497, 0.2899, 0.7566], ["O", 0.778, 0.274, 0.7851], ["O", 0.0348, 0.9325, 0.7167], ["O", 0.9344, 0.1142, 0.7748], ["Zr", 0.3542, 0.2954, 0.8722], ["O", 0.0394, 0.5819, 0.8856], ["O", 0.8486, 0.2927, 0.7281], ["O", 0.3563, 0.6821, 0.6654], ["Zr", 0.8516, 0.5609, 0.8751], ["O", 0.841, 0.1726, 0.6635], ["O", 0.74, 0.4402, 0.8372], ["Sc", 0.6881, 0.5109, 0.6902], ["O", 0.998, 0.4839, 0.9612], ["O", 0.3958, 0.9106, 0.9069], ["O", 0.9274, 0.2791, 0.8484], ["Sc", 0.2905, 0.0609, 0.8132], ["O", 0.0828, 0.2203, 0.7168], ["Sc", 0.3185, 0.5606, 0.8185], ["Sc", 0.9897, 0.3175, 0.6918], ["O", 0.9865, 0.9945, 0.9605], ["O", 0.5461, 0.0267, 0.7228], ["O", 0.6425, 0.49, 0.7735], ["O", 0.6357, 0.0547, 0.8418], ["O", 0.2327, 0.1505, 0.7743], ["O", 0.3798, 0.4326, 0.7412], ["Sc", 0.9789, 0.3943, 0.8069], ["O", 0.6802, 0.8398, 0.6629], ["O", 0.2778, 0.8837, 0.7848], ["O", 0.1787, 0.335, 0.6648], ["O", 0.4173, 0.7467, 0.8479], ["O", 0.6297, 0.816, 0.9021], ["Sc", 0.0489, 0.9302, 0.87], ["O", 0.2066, 0.8825, 0.8436], ["O", 0.9295, 0.0063, 0.8985], ["O", 0.8336, 0.1642, 0.9633], ["Sc", 0.2543, 0.7727, 0.8764], ["O", 0.9968, 0.0, 0.6624], ["Zr", 0.7573, 0.0998, 0.7511], ["O", 0.6, 0.9679, 0.7794], ["Sc", 0.5536, 0.8781, 0.6919], ["O", 0.4635, 0.7183, 0.7234], ["O", 0.4354, 0.6919, 0.7844], ["O", 0.3403, 0.1589, 0.6633], ["Sc", 0.5941, 0.8548, 0.818], ["O", 0.4967, 0.456, 0.8979], ["Sc", 0.809, 0.8373, 0.9304], ["Zr", 0.2824, 0.9783, 0.934], ["O", 0.1705, 0.3374, 0.9622], ["O", 0.808, 0.6655, 0.9612], ["Sc", 0.1775, 0.944, 0.7486], ["O", 0.6074, 0.3378, 0.7226], ["O", 0.2366, 0.8098, 0.7273], ["O", 0.8992, 0.5735, 0.7164], ["O", 0.3166, 0.1486, 0.9617], ["Sc", 0.7112, 0.6047, 0.815], ["Sc", 0.0917, 0.7367, 0.8097], ["Sc", 0.6247, 0.2246, 0.8231], ["O", 0.7142, 0.1129, 0.9081], ["Sc", 0.5684, 0.9292, 0.9306], ["O", 0.7998, 0.9376, 0.8385], ["Sc", 0.1827, 0.5149, 0.9395], ["Zr", 0.4995, 0.1545, 0.694], ["O", 0.3361, 0.6694, 0.963], ["O", 0.4798, 0.0023, 0.9626], ["O", 0.1566, 0.5136, 0.7114], ["O", 0.6957, 0.667, 0.7176], ["O", 0.728, 0.7798, 0.7887], ["O", 0.1556, 0.8141, 0.6636]]}, "definitions": "The barrier for holes is the channel's valence edge less the insulator's, and that for electrons is the insulator's conduction edge less the channel's. By our own rule, the glass's valence edge passes over one filled level for every 20 anions, which in oxides usually puts it 0.2 to 0.7 eV under the highest, and with nitrogen can put it further. Its conduction edge passes over up to as many empty levels that are spread over fewer than ten atoms.", "run_times": ["r²SCAN and HSE06 on the channel's crystal (8 atoms): 8 s on 16 vCPUs (Intel Xeon).", "melt, quench and vibrations of the glass with PET-MAD, 6 runs (106 atoms): 1,448 to 1,593 s each on 4 vCPUs (AMD EPYC, Intel Xeon).", "r²SCAN relaxation of the glass in the DFT code, 6 runs (106 atoms): 140 to 406 s each on 16 vCPUs (AMD EPYC, Intel Xeon).", "levels of the glass in the DFT code, once with HSE06 and twice with dielectric-dependent PBE0, 6 runs (106 atoms): 230 to 471 s each on 16 vCPUs (AMD EPYC, Intel Xeon).", "melt and quench of the insulator on the channel with PET-MAD, 10 runs (278 atoms): 584 to 1,831 s each on 16 vCPUs (AMD EPYC, Intel Xeon).", "r²SCAN relaxation of the stack in the DFT code, 10 runs (374 atoms): 157 to 409 s each on 16 vCPUs (AMD EPYC)."]}